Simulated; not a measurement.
{"formula": "Ca2ScPd4Ga3", "space_group": "P-4m2", "property": "relaxed structure and formation energy", "method": {"name": "r²SCAN", "program": "dft", "known_error": "On alloys and other crystals with few anions or none in our tests, it missed measured formation enthalpies by 0.05 eV per atom and volumes by 1.5% on average. Its competing phases and elements may have used any of our builds. Put on one zero, their energies agreed within 0.13 meV per atom in nine of ten, but about one magnetic run in fifty ended in another state."}, "notes": ["A learned potential took the relaxation's first steps, and DFT finished it. No distortion of lower symmetry was looked for, except any that an order of spins or orbitals brings, so the crystal may be unstable against one.", "The hull is built from a list of measured and predicted phases of these elements, in the same method. Most of those were relaxed by a learned potential and then loosely by DFT, which in a few left the potential's cell as it was.", "In our tests the cohesive energies of 22 transition metals missed by 0.4 eV per atom on average, and a compound carries its elements' errors in proportion.", "The states at the Fermi level are averaged over about 0.1 eV.", "A label such as Pd1 counts that element's sites, in the structure's order.", "Our list of phases has no other structure of this formula, so none was compared."], "values": {"formation_energy_eV_per_atom": -0.79, "energy_above_hull_meV_per_atom": 41, "cohesive_energy_eV_per_atom": 4.1, "band_gap_eV": 0.0, "states_at_fermi_level_per_eV_per_atom": 0.53, "unenhanced_sommerfeld_coefficient_mJ_per_K2_per_mol_of_atoms": 1.25, "density_g_per_cm3": 6.51, "volume_Å3_per_atom": 19.37, "magnetic_order": "none", "dimensions_of_bonding": 3, "is_polar": false, "nearest_neighbours_Å": {"Pd–Ga": 2.51, "Sc–Pd": 2.67, "Ca–Ga": 3.19}, "neighbours": {"Ca": "6 Ga (4 at 3.19 and 2 at 3.60 Å), 8 Pd (4 at 3.20 and 4 at 3.39 Å) and 2 Sc at 3.60 Å", "Sc": "4 Pd at 2.67 Å, 4 Ga at 2.94 Å and 4 Ca at 3.60 Å [distorted cuboctahedron]", "Pd1 and Pd2": "4 Ga at 2.52 Å, 4 Pd at 2.94 Å and 4 Ca at 3.39 Å [distorted cuboctahedron]", "Pd3": "3 Ga (1 at 2.51 and 2 at 2.67 Å), 2 Sc at 2.67 Å and 4 Ca at 3.20 Å", "Ga1": "4 Pd at 2.67 Å, 4 Sc at 2.94 Å and 4 Ca at 3.60 Å [distorted cuboctahedron]", "Ga2": "5 Pd (1 at 2.51 and 4 at 2.52 Å) and 4 Ca at 3.19 Å"}, "lowest_mixture_of_other_formulas": [{"formula": "CaPd3Ga2", "space_group": "Imma", "share_of_atoms": 0.3, "formation_energy_eV_per_atom": -0.818, "structure_is_from": "our own calculations"}, {"formula": "ScPdGa", "space_group": "Pnma", "share_of_atoms": 0.3, "formation_energy_eV_per_atom": -0.892, "structure_is_from": "the Materials Project"}, {"formula": "Ca4Pd4Ga3", "space_group": "C2/c", "share_of_atoms": 0.275, "formation_energy_eV_per_atom": -0.79, "structure_is_by_analogy": true}, {"formula": "Ca2Pd2Ga", "space_group": "C2/c", "share_of_atoms": 0.125, "formation_energy_eV_per_atom": -0.8, "structure_is_from": "the Materials Project"}], "energy_above_that_mixture_meV_per_atom": 41}, "structure": {"cell": {"a": 4.152, "c": 11.237}, "sites": [["Ca", "2g", 0, 0.5, 0.2619], ["Sc", "1a", 0, 0, 0], ["Pd", "1c", 0.5, 0.5, 0.5], ["Pd", "1d", 0, 0, 0.5], ["Pd", "2g", 0, 0.5, 0.8507], ["Ga", "1b", 0.5, 0.5, 0], ["Ga", "2g", 0, 0.5, 0.6275]], "relaxed_in": "r²SCAN", "before_relaxation": {"source": "a calculated one from the Alexandria database", "space_group": "P-4m2", "cell": {"a": 4.195, "c": 11.282}, "sites": [["Ca", "2g", 0, 0.5, 0.2624], ["Sc", "1a", 0, 0, 0], ["Pd", "1c", 0.5, 0.5, 0.5], ["Pd", "1d", 0, 0, 0.5], ["Pd", "2g", 0, 0.5, 0.8512], ["Ga", "1b", 0.5, 0.5, 0], ["Ga", "2g", 0, 0.5, 0.6281]]}}, "notes_on_the_results": {"notes": ["The formation energy is relative to fcc Ca, hcp Sc (ferromagnetic in r²SCAN, unlike the real metal; the moments lower that metal by about 40 meV per Sc atom), fcc Pd (ferromagnetic in r²SCAN, unlike the real metal; the moments lower that metal by about 10 meV per Pd atom) and α-Ga.", "No lower state came from starting with parallel spins."]}, "run_times": {"relaxation_and_ground_state": ["The learned potential PET-MAD, first guess at the structure, which DFT may not use (10 atoms): 20 s on 4 vCPUs (AMD EPYC).", "r²SCAN single point, 5 runs (10 atoms): from 12 s (196 k-points, light settings) to 25 s (432 k-points) on 4 vCPUs (AMD EPYC), summing to 95 s.", "r²SCAN relaxation (10 atoms, 196 k-points, 6 steps): 30 s on 4 vCPUs (AMD EPYC).", "r²SCAN single point with band energies (10 atoms, 256 k-points, bands at 121 k-points): 18 s on 16 vCPUs (AMD EPYC).", "Together these used 14 vCPU-minutes."]}}